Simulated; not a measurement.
{"formula": "Au3SnP7", "space_group": "P2_1/m", "property": "orbital make-up of the electronic states", "method": {"name": "r²SCAN, with Löwdin's projections of the states", "program": "our DFT code", "known_error": "In our tests on 61 crystals, our DFT code and VASP agreed within 0.05 eV on a centre and 1 point on a share nine times in ten, but another choice of orbitals often changes a share by 10 to 60% of itself, and typically moves a centre by 0.1 eV, or by 0.3 for an early metal's d and 0.7 for a metal's p."}, "notes": ["Our DFT code projects the states on free atoms' orbitals, made orthogonal by Löwdin's method, and our own script averages over energy, so counts and shares are approximate.", "A shell's centre is the mean energy of the middle 80% of its filled states, over all its element's atoms, and its marks are the means around their 10% and 90% points. Its count includes its share of the bonds, so a formally empty shell has one too.", "Energies are from the valence-band top, and states are counted down to −12 eV, or −17 for Sn 5s, Sn 5p and P 3p. A shell may have gaps between its marks, so its centre is a mean and needn't be a level. Weight in a distant band can pull a mark far out, and the centre too.", "The shares of the highest filled and the lowest empty state are means over any states that are degenerate with them. Those within 0.3 eV can differ, since a flatter band nearby can outweigh that state.", "The rest of the states lies in shells that aren't named, such as most elements' outer s, or in no orbital, as between the atoms. At the lowest empty state it is so large that the named shells are a poor description. Most metals' empty p shells aren't projected on, so their neighbours' counts and shares take in part of that weight.", "These states are calculated without spin–orbit coupling, which would split Au 5d and Sn 5p, and could mix or swap the make-up of the band edges.", "The remaining notes are on the crystal's structure and ground state.", "The ground state's two gaps alone don't show whether spin–orbit coupling has inverted the bands."], "caution": "The crystal's structure or ground state is in some doubt; see the notes after the results.", "structure": {"cell": {"a": 6.331, "b": 11.06, "c": 6.449, "beta": 108.72}, "sites": [["Au", "2e", 0.0715, 0.25, 0.3157], ["Au", "4f", 0.3146, 0.6, 0.6881], ["Sn", "2e", 0.69, 0.25, 0.9585], ["P", "2e", 0.2635, 0.25, 0.7146], ["P", "4f", 0.1653, 0.0788, 0.8337], ["P", "4f", 0.2004, 0.5882, 0.2908], ["P", "4f", 0.2812, 0.0917, 0.195]], "relaxed_in": "r²SCAN", "starting_structure": "a calculated one from the Materials Project"}, "values": {"filled_shells": {"Au 5d": {"electrons_per_atom": 9.6, "centre_eV": -5.12, "lower_mark_eV": -6.7, "upper_mark_eV": -3.0}, "Sn 5s": {"electrons_per_atom": 1.5, "centre_eV": -8.14, "lower_mark_eV": -11.5, "upper_mark_eV": -2.9}, "Sn 5p": {"electrons_per_atom": 2.5, "centre_eV": -4.55, "lower_mark_eV": -10.1, "upper_mark_eV": -1.5}, "P 3p": {"electrons_per_atom": 3.5, "centre_eV": -5.15, "lower_mark_eV": -10.3, "upper_mark_eV": -1.5}}, "shares_within_0.3_eV_of_the_valence_band_top_percent": {"P 3p": 60, "Au 5d": 21, "Sn 5p": 2, "the rest": 17}, "shares_within_0.3_eV_of_the_conduction_band_bottom_percent": {"P 3p": 34, "Sn 5s": 17, "Au 5d": 7, "Sn 5p": 5, "the rest": 38}, "shares_of_the_highest_filled_state_percent": {"P 3p": 61, "Au 5d": 22, "Sn 5p": 1, "the rest": 16}, "shares_of_the_lowest_empty_state_percent": {"P 3p": 30, "Sn 5s": 16, "Au 5d": 7, "Sn 5p": 2, "the rest": 45}}, "ground_state": {"method": "r²SCAN", "program": "our DFT code", "energy_above_hull_meV_per_atom": 0, "magnetic_order": "none"}, "notes_on_the_results": {"notes": ["The remaining notes are on the crystal's structure and ground state.", "In r²SCAN, a gap as narrow as this crystal's is often half the real one, or less."]}, "run_times": {"this_property": ["Our DFT code, r²SCAN single point with density of states (22 atoms, 75 k-points, 450-point k-mesh for the density of states): 47 s on 16 vCPUs (AMD EPYC)."]}}